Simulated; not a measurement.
{"formula": "Ba2FeSbO6", "space_group": "Fm-3m", "property": "phonon spectrum", "method": {"name": "harmonic phonons by finite displacements in r²SCAN+U", "program": "The DFT code for the forces and phonopy 4.13 for the interpolation, with our own scripts for the force constants and sums", "known_error": "In our tests of r²SCAN on magnetic insulators, mostly with a U, the highest optical frequency at Γ, without any longitudinal shift, was typically 1% from the measured one and at worst 35% (17 crystals), and the entropy, which lacks the spins' part, up to 22% too low (4)."}, "notes": ["The force constants are from frozen waves at 4 distinct wavevectors, on a superlattice that is at least 11 Å across.", "Its magnetic state has less symmetry than its space group, as has any distortion that comes with it, which can split modes, and where it makes two kinds of one named point, the softer is listed.", "The LO–TO splitting is from Born charges and ε∞ found by perturbation theory with PBEsol+U, on the crystal as relaxed in PBEsol+U, with a U of 3.5 eV on Fe, so the longitudinal modes and the highest frequency are less sure than the rest.", "The sums over the modes are given whether or not the crystal survives to each temperature, and leave out anharmonicity, thermal expansion and the spins' part.", "An instability between the calculated wavevectors could be missed, as could a weak one to a uniform strain.", "The Debye temperature is that of a Debye spectrum with the same mean frequency, and can lie far from the usual one, which rests on the sound waves.", "The dispersion's lines are in the reciprocal axes of the conventional cell, and run from Γ up to the wave that doubles the primitive cell. A point with * is interpolated, which is least sure for the lowest branches, and can make a real mode imaginary. At ζ = 0 the longitudinal modes have their shift for that direction. The moments make some equivalent directions unlike. Each line is only one of those, and its indices don't say which.", "The values leave out spin–orbit coupling.", "The remaining notes are on the crystal's structure and ground state.", "In our tests on oxides, the gap in r²SCAN with a U missed measured ones by 0.5 eV on average, and was about as often too wide as too narrow.", "r²SCAN+U can choose the wrong magnetic order, or give one to a crystal that really has none."], "structure": {"cell": {"a": 8.111}, "sites": [["Ba", "8c", 0.25, 0.25, 0.25], ["Fe", "4a", 0, 0, 0], ["Sb", "4b", 0.5, 0.5, 0.5], ["O", "24e", 0.253, 0, 0]], "relaxed_in": "r²SCAN+U (U = 2.5 eV on Fe)", "starting_structure": "a calculated one from the Alexandria database"}, "values": {"has_imaginary_modes": false, "highest_frequency_cm-1": 709, "optical_frequencies_at_gamma_cm-1": [129, 129, 129, 151, 152, 152, 153, 153, 153, 228, 228, 233, 272, 274, 274, 320, 320, 320, 380, 380, 382, 432, 436, 553, 553, 555, 708], "frequencies_at_zone_boundary_cm-1": {"L": [94, 94, 103, 104, 110, 117, 173, 173, 199, 200, 209, 210, 234, 238, 241, 247, 298, 299, 338, 338, 353, 354, 430, 432, 489, 491, 522, 525, 681, 704], "X": [104, 105, 105, 105, 105, 148, 148, 151, 172, 178, 214, 223, 223, 279, 279, 290, 290, 304, 331, 331, 359, 359, 433, 440, 452, 549, 550, 550, 641, 689]}, "dispersion_cm-1": {"(ζ, 0, 0)": {"ζ = 0": [0, 0, 0, 129, 129, 129, 151, 152, 152, 153, 153, 159, 228, 233, 272, 274, 274, 295, 320, 320, 380, 380, 382, 418, 432, 436, 553, 555, 654, 708], "ζ = 1/2*": [72, 73, 109, 117, 118, 118, 151, 151, 165, 182, 197, 198, 237, 242, 246, 283, 284, 290, 322, 322, 376, 377, 406, 434, 439, 486, 552, 554, 650, 706], "ζ = 1": [104, 105, 105, 105, 106, 148, 149, 151, 171, 178, 213, 225, 226, 276, 278, 289, 290, 306, 332, 333, 358, 359, 431, 442, 454, 547, 551, 553, 644, 689]}, "(ζ, ζ, 0)": {"ζ = 0": [0, 0, 0, 129, 129, 129, 151, 152, 152, 153, 153, 159, 228, 233, 272, 274, 274, 295, 320, 320, 380, 380, 382, 418, 432, 436, 553, 555, 654, 708], "ζ = 1/2*": [73, 92, 104, 117, 118, 127, 155, 171, 184, 199, 202, 204, 226, 241, 256, 268, 294, 313, 323, 325, 360, 366, 424, 435, 477, 489, 525, 552, 669, 703], "ζ = 1": [104, 105, 105, 105, 105, 148, 148, 151, 172, 178, 214, 223, 223, 279, 279, 290, 290, 304, 331, 331, 359, 359, 433, 440, 452, 549, 550, 550, 641, 689]}, "(ζ, ζ, ζ)": {"ζ = 0": [0, 0, 0, 129, 129, 129, 151, 152, 152, 153, 153, 159, 228, 231, 272, 274, 274, 296, 320, 320, 380, 380, 382, 418, 432, 436, 553, 554, 655, 708], "ζ = 1/4*": [56, 58, 106, 119, 121, 122, 160, 161, 162, 176, 181, 181, 230, 234, 262, 280, 292, 293, 315, 315, 374, 375, 403, 428, 454, 458, 544, 545, 666, 708], "ζ = 1/2": [94, 94, 103, 104, 110, 117, 173, 173, 199, 200, 209, 210, 234, 238, 241, 247, 298, 299, 338, 338, 353, 354, 430, 432, 489, 491, 522, 525, 681, 704]}}, "density_of_states": {"bin_width_cm-1": 40, "percent_of_modes": [0, 2, 15, 6, 11, 11, 8, 9, 9, 4, 6, 4, 3, 7, 0, 0, 3, 3]}, "mean_frequency_cm-1": 300, "mean_frequency_by_element_cm-1": {"Ba": 119, "Fe": 222, "Sb": 240, "O": 383}, "debye_temperature_of_the_mean_frequency_K": 575, "widest_gap_cm-1": 86, "branch_groups": [{"branches": 28, "range_cm-1": [0, 555], "kinetic_energy_percent": {"O": 57, "Ba": 21, "Fe": 11, "Sb": 11}}, {"branches": 2, "range_cm-1": [641, 709], "kinetic_energy_percent": {"O": 96}}], "zero_point_energy_meV_per_atom": 55.8, "vibrational_free_energy_meV_per_atom": {"50 K": 56, "100 K": 54, "200 K": 43, "298 K": 24, "600 K": -73, "1000 K": -258}, "vibrational_entropy_J_per_K_mol_atoms": {"50 K": 1.3, "100 K": 5.6, "200 K": 14.9, "298 K": 22.4, "600 K": 38.0, "1000 K": 50.3}, "isochoric_heat_capacity_J_per_K_mol_atoms": {"50 K": 3.4, "100 K": 9.5, "200 K": 17.1, "298 K": 20.5, "600 K": 23.6, "1000 K": 24.4}, "isochoric_specific_heat_at_298_K_J_per_g_K": 0.374, "mean_on_site_force_constant_N_per_m": {"Ba": 130, "Fe": 182, "Sb": 524, "O": 160}, "rms_displacement_along_one_axis_at_298_K_Å": {"Ba": 0.07, "Fe": 0.066, "Sb": 0.05, "O": 0.08}, "rms_displacement_along_one_axis_at_0_K_Å": {"Ba": 0.034, "Fe": 0.039, "Sb": 0.027, "O": 0.057}}, "ground_state": {"method": "r²SCAN+U", "program": "dft", "energy_above_hull_meV_per_atom": 0, "magnetic_order": "antiferromagnetic"}, "notes_on_the_results": {"notes": ["The optical frequencies at Γ are without the shift of the longitudinal modes, which takes none above the highest.", "The zone's boundary is listed only where a wave doubles the cell. The softest mode there has 74% of its kinetic energy on Ba and 17% on Sb, and moves the atoms mostly across the wavevector. Ba moves furthest.", "The forces are those of its calculated antiferromagnetic order at 0 K."]}, "run_times": {"this_property": ["r²SCAN+U single point (20 atoms, 108 k-points, spin-polarised): 30 s on 4 vCPUs (AMD EPYC).", "r²SCAN+U single point, 29 runs (spin-polarised): from 16 s (20 atoms, 108 k-points) to 43 s (40 atoms, 54 k-points) on 16 vCPUs (AMD EPYC), summing to 14 min.", "PBEsol+U single point, 2 runs (20 atoms, spin-polarised): 12 s (36 k-points) and 26 s (150 k-points) on 4 vCPUs (AMD EPYC).", "PBEsol+U relaxation (20 atoms, 36 k-points, spin-polarised, 5 steps): 24 s on 4 vCPUs (AMD EPYC).", "PBEsol+U single point with band energies, 2 runs (20 atoms, 150 k-points, spin-polarised): 15 s (bands at 38 k-points) and 16 s (bands at 65 k-points) on 16 vCPUs (AMD EPYC).", "PBEsol+U DFPT permittivity and Born charges with their ground state (20 atoms, 64 k-points, further k-points of its own for the field's response, spin-polarised): 29 s on 16 vCPUs (AMD EPYC).", "phonopy, phonon spectrum and thermal properties from given force constants (10 atoms): 4 s on 4 vCPUs (AMD EPYC).", "phonopy, phonon density of states from given force constants (10 atoms): 3 s on 4 vCPUs (AMD EPYC).", "phonopy, phonon dispersion from given force constants (10 atoms): 2 s on 4 vCPUs (Intel Xeon).", "Together these used 4.2 vCPU-hours."]}}